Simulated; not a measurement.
{"formula": "KGa(SeO3)2", "space_group": "Pnma", "property": "Bader charges", "method": {"name": "r²SCAN, with Bader's analysis of the density", "program": "our DFT code", "known_error": "In our tests on over 100 crystals, our DFT code's and VASP's mean charges of an element differed by 0.01 e in the median, and by about 0.3 e at most, in perchlorates, where our DFT code's match a calculation with all the electrons."}, "notes": ["Sites are numbered by element in the order of the structure's list, and are given only where an element's atoms differ by 0.05 e or more.", "A Bader charge is not an oxidation state: in a salt it's usually smaller, and in an alloy it also counts how the atoms share the space.", "Our own script averages the atoms' charges, and gives any maximum of the density on a bond between two like atoms of a non-metal or metalloid to those atoms.", "The remaining notes are on the crystal's structure and ground state.", "The gap in r²SCAN is typically 20 to 30% too narrow, by our tests."], "values": {"mean_charges_e": {"K": 0.89, "Ga": 2.05, "Se": 2.04, "O": -1.17}, "charges_of_unlike_sites_e": {"Se1": 2.01, "Se2": 2.06}, "mean_basin_volumes_Å3": {"K": 20.1, "Ga": 7.0, "Se": 14.1, "O": 15.3}}, "structure": {"cell": {"a": 14.98, "b": 5.343, "c": 7.339}, "sites": [["K", "4c", 0.1111, 0.25, 0.0708], ["Ga", "4c", 0.3722, 0.25, 0.1909], ["Se", "4c", 0.0231, 0.25, 0.6155], ["Se", "4c", 0.2253, 0.25, 0.494], ["O", "4c", 0.3371, 0.25, 0.4488], ["O", "4c", 0.4113, 0.25, 0.93], ["O", "8d", 0.0333, 0.003, 0.7608], ["O", "8d", 0.2208, 0.005, 0.6432]], "relaxed_in": "r²SCAN", "starting_structure": "a measured one from the Crystallography Open Database"}, "ground_state": {"method": "r²SCAN", "program": "our DFT code", "energy_above_hull_meV_per_atom": 0, "magnetic_order": "none"}, "run_times": {"this_property": ["Our DFT code, r²SCAN single point with Bader charges (40 atoms, 64 k-points): 26 s on 16 vCPUs (AMD EPYC)."]}}